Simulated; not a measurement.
{"formula": "Sc6SbO12", "space_group": "R-3", "property": "orbital make-up of the electronic states", "method": {"name": "r²SCAN, with Löwdin's projections of the states", "program": "our DFT code", "known_error": "In our tests on 61 crystals, our DFT code and VASP agreed within 0.05 eV on a centre and 1 point on a share nine times in ten, but another choice of orbitals often changes a share by 10 to 60% of itself, and typically moves a centre by 0.1 eV, or by 0.3 for an early metal's d and 0.7 for a metal's p."}, "notes": ["Our DFT code projects the states on free atoms' orbitals, made orthogonal by Löwdin's method, and our own script averages over energy, so counts and shares are approximate.", "A shell's centre is the mean energy of the middle 80% of its filled states, over all its element's atoms, and its marks are the means around their 10% and 90% points. Its count includes its share of the bonds, so a formally empty shell has one too.", "What a shell has below the lowest energy that is counted, as in the 2s bands of N, O and F, is left out, so its count can be short.", "Energies are from the Fermi level, and states are counted down to −12 eV, or −17 for Sb 5s. A shell may have gaps between its marks, so its centre is a mean and needn't be a level. Weight in a distant band can pull a mark far out, and the centre too.", "Densities of states are of both spins, and are converged to about 5%, except beside narrow peaks and in dips. Those at the Fermi level are averaged over about 0.1 eV, so beside a steep edge they take in its tail.", "The rest of the states lies in shells that aren't named, such as most elements' outer s, or in no orbital, as between the atoms. Most metals' empty p shells aren't projected on, so their neighbours' counts and shares take in part of that weight.", "The d shell of Sc is wide enough to take in part of the neighbours' states, so its weight in the filled states and at the Fermi level can be too high.", "These states are calculated without spin–orbit coupling, which would split Sb 5p.", "The remaining notes are on the crystal's structure and ground state.", "Without a U, r²SCAN can turn an insulating oxide or halide with moments into a metal.", "r²SCAN can give a metal moments that are too large, or that the real one lacks, and can choose the wrong order."], "caution": "The crystal's structure or ground state is in some doubt; see the notes after the results.", "structure": {"cell": {"a": 9.279, "c": 8.709}, "sites": [["Sc", "18f", 0.0391, 0.2532, 0.6453], ["Sb", "3a", 0, 0, 0], ["O", "18f", 0.03, 0.1958, 0.8831], ["O", "18f", 0.0283, 0.2156, 0.3951]], "relaxed_in": "r²SCAN", "starting_structure": "a calculated one from the Alexandria database"}, "values": {"filled_shells": {"Sc 3d": {"electrons_per_atom": 1.2, "centre_eV": -2.35, "lower_mark_eV": -3.9, "upper_mark_eV": -0.8}, "Sb 5s": {"electrons_per_atom": 0.6, "centre_eV": -7.4, "lower_mark_eV": -7.5, "upper_mark_eV": -6.3}, "Sb 5p": {"electrons_per_atom": 1.0, "centre_eV": -4.35, "lower_mark_eV": -4.7, "upper_mark_eV": -2.5}, "O 2p": {"electrons_per_atom": 5.0, "centre_eV": -1.92, "lower_mark_eV": -3.9, "upper_mark_eV": -0.4}}, "states_at_the_fermi_level_per_eV_per_atom": 0.41, "mean_states_per_eV_per_atom_in_ranges_from_the_fermi_level": {"−1.5 to 0 eV": 0.92, "−0.3 to 0 eV": 0.64, "0 to 0.3 eV": 0.17, "0 to 1.5 eV": 0.035}, "shares_at_the_fermi_level_percent": {"O 2p": 95, "Sc 3d": 3, "the rest": 2}, "states_at_the_fermi_level_per_eV_per_atom_of_its_element": {"Sc 3d": 0.043, "Sb 5s": 0.003, "Sb 5p": 0.005, "O 2p": 0.61}}, "ground_state": {"method": "r²SCAN", "program": "our DFT code", "energy_above_hull_meV_per_atom": 52, "magnetic_order": "ferromagnetic", "kind_of_order_is_decided_in_this_method": false}, "notes_on_the_results": {"notes": ["Within 1.5 eV of the Fermi level the density of states, per eV and atom and averaged over about 0.1 eV, is highest (1.09) at −0.80 eV. Within 1.5 eV of the Fermi level it is lowest (0.000) at the upper end of that range.", "The remaining notes are on the crystal's structure and ground state.", "The magnetic order is undecided, since no order with opposed spins was tried.", "The ground state's Fermi level lies about 0.2 eV below a gap of about 4.3 eV, with 1 hole between them for every 19 atoms."]}, "run_times": {"this_property": ["Our DFT code, r²SCAN single point with density of states (19 atoms, 6×6×6 k-mesh, 11×11×11 k-mesh for the density of states, spin-polarised): 62 s on 16 vCPUs (AMD EPYC)."]}}